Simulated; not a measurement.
{"formula": "Ca7Ni4Sn13", "space_group": "P4/m", "property": "Bader charges", "method": {"name": "r²SCAN, with Bader's analysis of the density", "program": "our DFT code", "known_error": "In our tests on over 100 crystals, our DFT code's and VASP's mean charges of an element differed by 0.01 e in the median, and by about 0.3 e at most, in perchlorates, where our DFT code's match a calculation with all the electrons."}, "notes": ["Sites are numbered by element in the order of the structure's list, and are given only where an element's atoms differ by 0.05 e or more.", "A Bader charge is not an oxidation state: in a salt it's usually smaller, and in an alloy it also counts how the atoms share the space.", "Our own script averages the atoms' charges, and gives any maximum of the density on a bond between two like atoms of a non-metal or metalloid to those atoms.", "Electrons between the atoms, as in an electride, count as an atom's unless the density has a maximum there.", "The values leave out spin–orbit coupling."], "structure": {"cell": {"a": 11.209, "c": 4.586}, "sites": [["Ca", "1a", 0, 0, 0], ["Ca", "2f", 0, 0.5, 0.5], ["Ca", "4k", 0.3299, 0.3386, 0.5], ["Ni", "4j", 0.1194, 0.7255, 0], ["Sn", "1c", 0.5, 0.5, 0], ["Sn", "4j", 0.1104, 0.2844, 0], ["Sn", "4j", 0.2134, 0.5192, 0], ["Sn", "4k", 0.076, 0.8091, 0.5]], "relaxed_in": "r²SCAN", "starting_structure": "a measured one from the Crystallography Open Database"}, "values": {"mean_charges_e": {"Ca": 1.36, "Ni": -0.6, "Sn": -0.55}, "charges_of_unlike_sites_e": {"Ca1": 1.34, "Ca2": 1.39, "Ca3": 1.35, "Sn1": -0.87, "Sn2": -0.31, "Sn3": -1.02, "Sn4": -0.23}, "mean_basin_volumes_Å3": {"Ca": 14.8, "Ni": 17.5, "Sn": 31.0}}, "ground_state": {"method": "r²SCAN", "program": "our DFT code", "energy_above_hull_meV_per_atom": 1, "magnetic_order": "none"}, "run_times": {"this_property": ["Our DFT code, r²SCAN single point with Bader charges (24 atoms, 192 k-points): 46 s on 16 vCPUs (AMD EPYC)."]}}